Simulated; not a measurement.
{"formula": "AsTe2", "space_group": "C2/m", "property": "Bader charges", "method": {"name": "r²SCAN+rVV10, with Bader's analysis of the density", "program": "our DFT code", "known_error": "In our tests on over 100 crystals, our DFT code's and VASP's mean charges of an element differed by 0.01 e in the median, and by about 0.3 e at most, in perchlorates, where our DFT code's match a calculation with all the electrons."}, "notes": ["A Bader charge is not an oxidation state: in a salt it's usually smaller, and in an alloy it also counts how the atoms share the space.", "Our own script averages the atoms' charges, and gives any maximum of the density on a bond between two like atoms of a non-metal or metalloid to those atoms.", "Electrons between the atoms, as in an electride, count as an atom's unless the density has a maximum there.", "The values leave out spin–orbit coupling."], "values": {"mean_charges_e": {"As": 0.14, "Te": -0.07}, "mean_basin_volumes_Å3": {"As": 21.4, "Te": 33.5}}, "structure": {"cell": {"a": 15.045, "b": 4.037, "c": 5.909, "beta": 100}, "sites": [["As", "4i", 0.1812, 0, 0.2433], ["Te", "4i", 0.1803, 0, 0.705], ["Te", "4i", 0.4623, 0, 0.7715]], "relaxed_in": "r²SCAN+rVV10", "starting_structure": "a calculated one from the Alexandria database"}, "ground_state": {"method": "r²SCAN+rVV10", "program": "our DFT code", "energy_above_hull_meV_per_atom": 58, "magnetic_order": "none"}, "notes_on_the_results": {"notes": ["The remaining notes are on the crystal's structure and ground state.", "Another structure of this formula, one built by analogy with a form of AsS₂, in space group P2_1, whose strongest bonds, judged by their lengths, form chains, lies 10 meV per atom below the crystal."]}, "run_times": {"this_property": ["Our DFT code, r²SCAN+rVV10 single point with Bader charges (6 atoms, 576 k-points): 13 s on 16 vCPUs (AMD EPYC)."]}}